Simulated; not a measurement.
{"formula": "TlAlMo2O8", "space_group": "P-3m1", "property": "relaxed structure and formation energy", "method": {"name": "r²SCAN", "program": "our DFT code", "known_error": "On oxides and halides in our tests, it missed measured formation enthalpies by 0.07 eV per atom and volumes by 1% on average. Its competing phases and elements may have used one too. Put on one zero, their energies agreed within 0.13 meV per atom in nine of ten, but about one magnetic run in fifty ended in another state."}, "notes": ["The values with spin–orbit coupling rest on a further run, with no atom moved. All the others leave it out. In our tests on six compounds, our DFT code and VASP differed by 0.01 eV per atom on average in the coupling's effect on the formation energy.", "The hull is built from a list of measured and predicted phases of these elements, in the same method. Most of those were relaxed by a learned potential and then loosely by DFT, which in a few left the potential's cell as it was.", "In our tests the cohesive energies of 22 transition metals missed by 0.4 eV per atom on average, and a compound carries its elements' errors in proportion.", "Without spin–orbit coupling, which lowers free atoms of Tl, Pb, Bi and Po, the cohesive energy is too high.", "A label such as O1 counts that element's sites, in the structure's order.", "The formation energy is relative to hcp Tl, fcc Al, bcc Mo and O₂ molecules.", "Our list of phases has no other structure of this formula, so none was compared.", "In a wide-gap oxide of Ti, V, Nb, Ta, Mo or W, the gap in r²SCAN is typically 0 to 15% below the measured edge of absorption, by our tests."], "caution": "Some of these results are doubtful; see the notes after them.", "values": {"formation_energy_eV_per_atom": -2.251, "energy_above_hull_meV_per_atom": 0, "cohesive_energy_eV_per_atom": 5.56, "band_gap_eV": 4.35, "gap_is_direct": true, "least_direct_gap_eV": 4.35, "density_g_per_cm3": 4.63, "volume_Å3_per_atom": 16.46, "magnetic_order": "none", "formation_energy_with_spin_orbit_eV_per_atom": -2.234, "band_gap_with_spin_orbit_eV": 4.3, "least_direct_gap_with_spin_orbit_eV": 4.3, "dimensions_of_bonding": 3, "is_polar": false, "nearest_neighbours_Å": {"Mo–O": 1.72, "Al–O": 1.89, "Tl–O": 2.99}, "neighbours": {"Tl": "12 O (6 at 2.99 and 6 at 3.23 Å)", "Al": "6 O at 1.89 Å [AlO₆ octahedron]", "Mo": "4 O (1 at 1.72 and 3 at 1.78 Å) [MoO₄ tetrahedron]", "O1": "1 Mo at 1.72 Å and 3 Tl at 3.23 Å", "O2": "1 Mo at 1.78 Å, 1 Al at 1.89 Å (Mo–O–Al 162°) and 1 Tl at 2.99 Å"}, "shortest_distances_of_other_pairs_Å": {"Al–Mo": 3.62, "Tl–Al": 3.68, "Tl–Mo": 3.79}, "lowest_mixture_of_other_formulas": [{"formula": "Tl2Mo4O13", "space_group": "Pbca", "share_of_atoms": 0.792, "formation_energy_eV_per_atom": -1.958, "structure_is_from": "the Materials Project"}, {"formula": "Al2O3", "space_group": "R-3c", "share_of_atoms": 0.208, "formation_energy_eV_per_atom": -3.308, "structure_is_from": "the Materials Project"}], "energy_above_that_mixture_meV_per_atom": -12}, "structure": {"cell": {"a": 5.566, "c": 7.362}, "sites": [["Tl", "1a", 0, 0, 0], ["Al", "1b", 0, 0, 0.5], ["Mo", "2d", "1/3", "2/3", 0.2738], ["O", "2d", "1/3", "2/3", 0.0397], ["O", "6i", 0.1582, 0.8418, 0.3491]], "relaxed_in": "r²SCAN", "before_relaxation": {"source": "a calculated one from the Materials Project", "space_group": "P-3m1", "cell": {"a": 5.643, "c": 7.648}, "sites": [["Tl", "1a", 0, 0, 0], ["Al", "1b", 0, 0, 0.5], ["Mo", "2d", "1/3", "2/3", 0.2804], ["O", "2d", "1/3", "2/3", 0.051], ["O", "6i", 0.1574, 0.8426, 0.353]]}}, "notes_on_the_results": {"notes": ["A learned potential took the relaxation's first steps, and DFT finished it. Its relaxation looked for no distortion of lower symmetry, except any that an order of spins or orbitals brings. A separate calculation of its harmonic phonons, in the same method, gave an imaginary mode. That may mean that the crystal would distort at 0 K. These values are for the structure as given.", "Through its 12 O, Tl shares faces with 2 Al, and edges with 6 Tl and 6 Mo. Through its 6 O, Al shares faces with 2 Tl, and corners with 6 Mo. Through its 4 O, Mo shares edges with 3 Tl, and corners with 3 Al.", "The relaxed crystal is itself among the listed phases, one from the Materials Project, and the Materials Project or the COD lists a sample in its space group.", "No moments survive from a start with parallel spins.", "The band gap is direct, at A. The valence bands are as high at Γ, to within 0.01 eV. The conduction bands are as low at a point near k = (0.03, 0.11, 0.17), to within 0.01 eV. Here k is in the reciprocal axes of the conventional cell."]}, "run_times": {"relaxation_and_ground_state": ["Our DFT code, r²SCAN single point, 2 runs (12 atoms): 5 s (36 k-points) and 10 s (4×4×4 k-mesh, spin-polarised) on 4 vCPUs (AMD EPYC).", "Our DFT code, r²SCAN relaxation (12 atoms, 4×4×4 k-mesh, 7 steps): 14 s on 4 vCPUs (AMD EPYC).", "Our DFT code, r²SCAN relaxation (12 atoms, 240 k-points, 2 steps): 5 s on 16 vCPUs (AMD EPYC).", "Our DFT code, r²SCAN single point with band energies, 4 runs (12 atoms, 48 k-points): from 3 s (bands at 4 k-points) to 9 s (bands at 39 k-points) on 4 vCPUs (AMD EPYC), summing to 26 s.", "Our DFT code, r²SCAN+SOC single point with band energies (12 atoms, 36 k-points, bands at 8 k-points): 12 s on 4 vCPUs (AMD EPYC).", "Together these used 5.8 vCPU-minutes."]}}